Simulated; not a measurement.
{"material": "amorphous Al₅₆Hf₄₄ oxynitride with 45% N", "family": "amorphous high-κ oxides", "design": {"base": "Hf", "second": "Al", "second_percent": 56, "third": null, "third_percent": 0, "fourth": null, "fourth_percent": 0, "nitrogen": 45}, "nominal_atomic_percent": {"Al": 23.29, "Hf": 18.3, "N": 26.28, "O": 32.12}, "method": "The learned potential PET-MAD-S 1.6 cooled 6 melts of about 101 atoms (starting temperature 3600 to 4500 K) at 80 to 98 K/ps, with its pressure corrected to DFT's, to 45% of their starting temperature, and then to 300 K in a few ps. r²SCAN+rVV10 then relaxed each glass's atoms and volume at 0 K. Springs kept the hot anions from pairing. So fast a quench leaves more disorder than a real glass has, and the composition may really crystallise or unmix. VASP then calculated the cells in r²SCAN+rVV10 at one k-point, without spin. A learned potential proposes how the ions follow a strain or a field, and directions in which it slides are pinned. That can leave one cell's modulus a fifth too high. The moduli are Voigt's averages, an upper bound. Neighbours are counted within 1.32 times the cation's usual distance to its three nearest anions, and their means are over the cations. The mean bond length averages each kind of bond's median. The formation energy is from the elements' crystals and molecules, with no correction. The electrons' responses are plain r²SCAN's. The spectrum is of independent electrons on a finer mesh, with the empty bands raised by HSE06's shift. Tauc's line is fitted where α is 30,000 to 200,000 per cm, and no gap is given where it ends well below the cells' lowest transitions. The index is at 633 nm, from ε∞ in a finite field, with that spectrum's dispersion.", "check_against_measurements": {"summary": "Against measurements on dense films and bulk glasses of oxides and oxynitrides, this method's mean error, and its root-mean-square error in a change, were: density 1% low and 5% (45 cases); Young's modulus 18% low and 21% (29 cases); index 1% high and 3% (34 cases); dielectric constant κ 3% low and 37% (76 cases); Tauc gap 13% low and 23% (31 cases, and 1 with no value). Over amorphous materials of all sorts, they were 1% high and 2% for 50 bond lengths, and 1% high and 13% for 53 coordination numbers. No formation energy or thermal conductivity was compared.", "properties": {"density": {"bar": "met", "least_change_taken_as_resolved": "12%"}, "Young's modulus": {"bar": "missed, with an error in a change of 21% (23% among films), against a bar of 11% and 64% for predicting no change", "least_change_taken_as_resolved": "26%"}, "refractive index": {"bar": "missed, with an error in a change of 4.1% among films, against a bar of 3.5% and 19% for predicting no change", "least_change_taken_as_resolved": "7%"}, "dielectric constant κ": {"bar": "missed, with an error in a change of 37% (45% among films), against a bar of 15% and 90% for predicting no change", "least_change_taken_as_resolved": "57%"}, "Tauc gap": {"bar": "missed, with an error in a change of 23%, against a bar of 9% and 39% for predicting no change", "least_change_taken_as_resolved": "26%"}, "mean bond length": {"bar": "missed, with an error in a change of 2.7% among films, against a bar of 2% and 22% for predicting no change", "least_change_taken_as_resolved": "4%"}, "mean coordination number": {"bar": "missed, with an error in a change of 13% (15% among films), against a bar of 10% and 69% for predicting no change", "least_change_taken_as_resolved": "17%"}}}, "density_g_per_cm3": {"mean": 6.747, "standard_error": 0.053, "cells": 6}, "youngs_modulus_gpa": {"mean": 176.526, "standard_error": 5.567, "cells": 6}, "refractive_index": {"mean": 2.159, "standard_error": 0.003, "cells": 4}, "static_dielectric_constant": {"mean": 15.743, "standard_error": 0.278, "cells": 4}, "tauc_gap_ev": {"mean": 3.842, "standard_error": 0.115, "cells": 4}, "mean_coordination": {"mean": 4.96, "standard_error": 0.042, "cells": 6}, "mean_bond_length_angstrom": {"mean": 1.995, "standard_error": 0.004, "cells": 6}, "formation_energy_ev_per_atom": {"mean": -2.525, "standard_error": 0.007, "cells": 6}, "neighbours": {"Al": {"N": {"number": 1.965, "median_distance_angstrom": 1.885}, "O": {"number": 2.333, "median_distance_angstrom": 1.81}}, "Hf": {"N": {"number": 3.135, "median_distance_angstrom": 2.144}, "O": {"number": 2.667, "median_distance_angstrom": 2.127}}, "N": {"Al": {"number": 1.742, "median_distance_angstrom": 1.885}, "Hf": {"number": 2.189, "median_distance_angstrom": 2.144}}, "O": {"Al": {"number": 1.687, "median_distance_angstrom": 1.81}, "Hf": {"number": 1.518, "median_distance_angstrom": 2.127}}}, "spectrum": {"note": "Near and below the gap it includes the defect states that so fast a quench leaves.", "photon_energy_ev": [2.8, 3.3, 3.8, 4.3, 4.8, 5.3, 5.8, 6.3, 6.8], "epsilon_2": [0.0, 0.001, 0.034, 0.296, 0.926, 1.867, 3.058, 3.859, 4.387]}, "notes_on_the_results": {"remarks": ["HSE06's highest filled and lowest empty levels at Γ, which may be a defect's, lie 3.96, 3.68, 3.05, 4.03 eV apart in the cells. It puts the six levels on each side of the gap 0.85 eV further apart, on average, than r²SCAN does.", "Tauc's line is fitted to the cells' mean r²SCAN spectrum of independent electrons, raised by that much, where α is 30,000 to 200,000 cm⁻¹. α first reaches 10,000 cm⁻¹ at 4.00 eV and 100,000 cm⁻¹ at 4.90 eV.", "The cells' own indices are 2.159, 2.166, 2.158, 2.153, and those cells' mean density is 6.683 g/cm³."]}, "run_times": ["melt and quench on the learned potential PET-MAD-S 1.6 (with VASP's single points, to correct its pressure), 6 runs (101 atoms): 7,000 to 7,172 s each on 4 vCPUs (AMD EPYC).", "r²SCAN+rVV10 relaxation in VASP, 6 runs (101 atoms): 269 to 416 s each on 16 vCPUs (AMD EPYC, Intel Xeon).", "r²SCAN response to a field in VASP, 4 runs (101 atoms): 732 to 1,768 s each on 16 vCPUs (AMD EPYC, Intel Xeon).", "r²SCAN+rVV10 force constants in VASP, 4 runs (101 atoms): 452 to 774 s each on 16 vCPUs (AMD EPYC, Intel Xeon).", "r²SCAN+rVV10 elastic constants in VASP, 6 runs (101 atoms): 605 to 1,172 s each on 16 vCPUs (AMD EPYC, Intel Xeon).", "HSE06 levels in VASP, 4 runs (101 atoms): 162 to 279 s each on 16 vCPUs (AMD EPYC, Intel Xeon).", "r²SCAN optical spectrum in VASP, 4 runs (101 atoms): 404 to 847 s each on 16 vCPUs (AMD EPYC)."]}